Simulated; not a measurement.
{"formula": "ThAuSi", "space_group": "P-6m2", "property": "Mössbauer parameters", "of": {"nucleus": "197Au"}, "method": {"name": "r²SCAN", "program": "dft", "known_error": "Those of linear gold(I) were 11 to 38% too small, and those of square-planar gold(III) up to 1.9 mm/s off, most of all where the measured one is near zero."}, "notes": ["Spin–orbit coupling is left out, which can move the gradients at and beside Th and Au. In our tests it moved some heavy elements' by next to nothing, and Bi's in Bi₂Se₃ by over half.", "The line was fitted to shifts from −1.47 to +2.45 mm/s, so one outside that range may be further off."], "values": {"sites": {"Au": {"isomer_shift_mm_per_s": null, "quadrupole_splitting_mm_per_s": 1.24, "Vzz_1e21_V_per_m2": 11.7, "asymmetry": 0, "Vzz_axis": "along c"}}}, "structure": {"cell": {"a": 4.285, "c": 4.202}, "sites": [["Th", "1a", 0, 0, 0], ["Au", "1d", "1/3", "2/3", 0.5], ["Si", "1f", "2/3", "1/3", 0.5]], "relaxed_in": "r²SCAN", "starting_structure": "a measured one from the Crystallography Open Database"}, "ground_state": {"method": "r²SCAN", "program": "dft", "energy_above_hull_meV_per_atom": 0, "magnetic_order": "none"}, "notes_on_the_results": {"notes": ["The parameters are for atoms at rest. Velocities are for the γ ray of 77.3 keV. The splitting has the sign of eQVzz, for the ground level's tabulated quadrupole moment Q of +547 mb (Stone, IAEA, INDC(NDS)-0833, 2021).", "At Au the isomer shift comes out as +4.60 mm/s.", "By Löwdin's projections in the DFT code, Au's d orbitals hold 9.44 electrons, and dxy + dx²−y² − (dxz + dyz)/2 − dz² is −0.06, with z along the axis of Vzz. These counts move charge from anions to cations, so they compare only between sites with like neighbours, and to about 0.03 electron. A positive imbalance makes Vzz more positive, but uneven p orbitals, which aren't counted, often outweigh it.", "The isomer shift is against a source in Pt, from the density at the nucleus by a straight line that is fitted to the measured shifts of 12 sites. It misses those by nearly a fifth of their range, so the shift isn't given as a value."]}, "run_times": {"this_property": ["r²SCAN single point with electric field gradients (3 atoms, 18,252 k-points): 74 s on 4 vCPUs (Intel Xeon).", "r²SCAN single point with electric field gradients on a coarser k-mesh as a check (3 atoms, 7,220 k-points): 24 s on 4 vCPUs (Intel Xeon).", "r²SCAN single point (3 atoms, 16×16×16 k-mesh): 21 s on 4 vCPUs (AMD EPYC).", "Together these used 7.9 vCPU-minutes."]}}